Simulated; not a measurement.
{"formula": "DyZnPO", "space_group": "R-3m", "property": "surface energy and band edges", "of": {"face": "(0 0 0 1)", "termination": "Zn, with P at 0.75 Å beneath it as cut"}, "method": {"name": "r²SCAN on a slab, with HSE06 for the band edges that are marked so", "program": "our DFT code", "known_error": "In our tests on ten faces, ionisation energies were on average 0.4 eV off in HSE06 and 0.8 in r²SCAN, and up to 1.1 and 1.7 too low (MgO), and seven faces' affinities 0.3 and 0.4 eV off on average, and up to 0.9 and 1.2; the surface energy is untested."}, "notes": ["The cut breaks 15.4 Zn–P (2.55 Å) bonds per nm², besides 23.1 Zn–Zn (2.86 Å) contacts, for the two new faces together.", "The band edges leave out the 4f levels of Dy, which may really lie in the gap and set the ionisation energy or the affinity.", "The slab is bare and stoichiometric. A learned potential (PET-OMat) chose its cut and starting positions, from which r²SCAN relaxed it, with its middle held. A reconstruction may have been missed.", "The remaining notes are on the crystal's structure and ground state.", "Dy is calculated as trivalent, with its 4f electrons held in the core, so their moment and levels are left out. Its PAW file is pslibrary's, regenerated with an added f projector that was set by agreement with VASP.", "The gap in r²SCAN is typically 20 to 30% too narrow, by our tests."], "caution": "The crystal's structure or ground state is in some doubt; see the notes after the results.", "values": {"surface_energy_J_per_m2": 0.54, "ionisation_energy_eV": 4.37, "electron_affinity_eV": 2.85, "ionisation_energy_hse06_eV": 4.49, "electron_affinity_hse06_eV": 2.52, "gap_at_face_eV": 1.52, "tensile_surface_stress_averaged_over_directions_N_per_m": -0.1, "outer_atoms_move_out_from_slab_middle_A": {"Zn": -0.25}}, "structure": {"cell": {"a": 3.869, "c": 30.236}, "sites": [["Dy", "6c", 0, 0, 0.1203], ["Zn", "6c", 0, 0, 0.3037], ["P", "6c", 0, 0, 0.3879], ["O", "6c", 0, 0, 0.1945]], "relaxed_in": "r²SCAN", "starting_structure": "a calculated one from the Materials Project", "slab": {"atoms": 24, "thickness_A": 30.2, "surface_cell": {"a": 3.87, "b": 3.87, "gamma": 120.0}}}, "ground_state": {"method": "r²SCAN", "program": "our DFT code", "energy_above_hull_meV_per_atom": 0, "magnetic_order_without_4f_moments": "none"}, "notes_on_the_results": {"notes": ["The remaining notes are on the crystal's structure and ground state.", "Learned potentials relaxed some other structures of this formula and put them higher, and DFT didn't calculate them, so one may still be lower."]}, "run_times": {"this_property": ["The learned potential PET-OMat, first guess at the structure, which DFT may not use (8 atoms): 15 s on 4 vCPUs (AMD EPYC).", "The learned potential PET-OMat, screening and relaxations of candidate slabs, 3 runs (at most 128 atoms): from 55 s (1 face) to 96 s (13 faces) on 16 vCPUs, summing to 3.9 min.", "Our DFT code, r²SCAN relaxation in a fixed cell (16 atoms, 25 k-points, cell with vacuum, 4 steps): 11 s on 4 vCPUs (AMD EPYC 9R45).", "Our DFT code, r²SCAN relaxation in a fixed cell, 5 runs (cell with vacuum): from 10 s (24 atoms, 25 k-points, 2 steps) to 51 s (48 atoms, 18 k-points, 6 steps) on 16 vCPUs (AMD EPYC), summing to 2.1 min.", "Our DFT code, r²SCAN single point, 9 runs: from 6 s (8 atoms, 108 k-points) to 47 s (32 atoms, 12 k-points, cell with vacuum) on 4 vCPUs, summing to 3.1 min.", "Our DFT code, r²SCAN single point, 3 runs (cell with vacuum): from 18 s (48 atoms, 12 k-points) to 40 s (48 atoms, 24 k-points) on 16 vCPUs (AMD EPYC), summing to 82 s.", "Our DFT code, r²SCAN single point with band energies, 3 runs (cell with vacuum): from 14 s (24 atoms, 36 k-points, bands at 16 k-points) to 78 s (48 atoms, 24 k-points, bands at 24 k-points) on 16 vCPUs (AMD EPYC), summing to 2.2 min.", "Our DFT code, r²SCAN single point with band energies, 2 runs (8 atoms, bands at 1 k-point): 6 s (100 k-points) and 7 s (64 k-points) on 4 vCPUs (AMD EPYC).", "Our DFT code, HSE06 single point with band energies (8 atoms, 100 k-points, bands at 2 k-points): 51 s on 16 vCPUs (AMD EPYC).", "Our DFT code, HSE06 single point, 3 runs (cell with vacuum): from 43 s (16 atoms, 16 k-points) to 37 min (32 atoms, 10 k-points) on 16 vCPUs (AMD EPYC), summing to 57 min.", "Together these used 18 vCPU-hours.", "These runs were for 3 cuts of its faces together."]}}